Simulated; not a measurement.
{"formula": "Na6Hf2O7", "space_group": "P-1", "property": "elastic stiffness", "method": {"name": "r²SCAN, from the stresses under strains of about 1% with the atoms relaxed, at 0 K", "program": "dft", "known_error": "In our tests of r²SCAN on semiconductors and insulators without moments, the bulk modulus was typically 6% from the measured one (167 crystals), and the shear modulus 4%, mostly too high (57)."}, "notes": ["The constants are the independent ones, in Voigt's notation, with x along a and y in the plane of a and b.", "The first three moduli are a polycrystal's, as Hill's means of Reuss's and Voigt's bounds, and they give the sound speeds and the Debye temperature. The hydrostatic bulk modulus is a single crystal's, in the limit of zero pressure. The minimum conductivity is Cahill's estimate of what vibrations alone would carry in the same solid fully disordered, at high temperature, and isn't the crystal's.", "An elastically stable crystal can still have unstable vibrations.", "The values leave out spin–orbit coupling.", "The remaining notes are on the crystal's structure and ground state.", "The gap in r²SCAN is typically 20 to 30% too narrow, by our tests."], "structure": {"cell": {"a": 5.571, "b": 5.673, "c": 6.534, "alpha": 87.37, "beta": 73.78, "gamma": 77.11}, "sites": [["Na", "2i", 0.2493, 0.5881, 0.4376], ["Na", "2i", 0.2779, 0.1184, 0.1754], ["Na", "2i", 0.2998, 0.1521, 0.685], ["Hf", "2i", 0.2417, 0.6446, 0.9312], ["O", "1a", 0, 0, 0], ["O", "2i", 0.004, 0.5045, 0.7887], ["O", "2i", 0.4432, 0.7559, 0.6545], ["O", "2i", 0.4813, 0.7022, 0.1111]], "relaxed_in": "r²SCAN", "starting_structure": "a calculated one from the Open Quantum Materials Database"}, "values": {"bulk_modulus_GPa": 85.3, "shear_modulus_GPa": 54.9, "young_modulus_GPa": 136, "poisson_ratio": 0.23, "elastically_stable": true, "elastic_constants_GPa": {"C11": 184, "C12": 52.9, "C13": 34.4, "C22": 193, "C23": 37.0, "C33": 153, "C44": 44.5, "C55": 40.2, "C66": 65.2, "C14": 1.6, "C15": -2.1, "C16": -6.9, "C24": 3.5, "C25": -4.2, "C26": -3.1, "C34": 9.1, "C35": -3.7, "C36": -0.1, "C45": 3.4, "C46": -9.0, "C56": 2.1}, "density_g_per_cm3": 5.21, "hydrostatic_bulk_modulus_GPa": 84.0, "bulk_modulus_bounds_GPa": [84.0, 86.6], "shear_modulus_bounds_GPa": [52.8, 57.1], "universal_anisotropy_index": 0.44, "bulk_over_shear_modulus": 1.55, "young_moduli_along_x_y_z_GPa": [165, 173, 141], "linear_compressibilities_along_x_y_z_per_TPa": [3.58, 3.28, 5.04], "longitudinal_sound_speed_km_per_s": 5.51, "transverse_sound_speed_km_per_s": 3.25, "mean_sound_speed_km_per_s": 3.6, "debye_temperature_K": 457, "minimum_lattice_thermal_conductivity_W_per_m_K": 1.2}, "ground_state": {"method": "r²SCAN", "program": "dft", "energy_above_hull_meV_per_atom": 12, "magnetic_order": "none"}, "run_times": {"this_property": ["r²SCAN relaxation in a fixed cell for the elastic constants, 6 runs (15 atoms, 120 k-points): from 33 s (4 steps) to 99 s (5 steps) on 4 vCPUs (Intel Xeon), summing to 6.2 min.", "r²SCAN relaxation in a fixed cell for the elastic constants, 7 runs (15 atoms, 120 k-points): from 9 s to 19 s (both of those: 4 steps) on 16 vCPUs, summing to 87 s.", "Together these used 48 vCPU-minutes."]}}